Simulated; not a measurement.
{"material": "amorphous Si₆₉Y₃₁ oxynitride with 50% N", "nominal_atomic_percent": {"N": 29.81, "O": 29.81, "Si": 27.87, "Y": 12.52}, "how_its_cells_were_made": "The learned potential PET-MAD-S 1.6 cooled 6 melts of about 104 atoms (starting temperature 3900 to 4300 K) at 86 to 94 K/ps, with its pressure corrected to DFT's, to 45% of their starting temperature, and then to 300 K in a few ps. VASP, in r²SCAN+rVV10 without spin, then relaxed each glass's atoms and volume at 0 K. Springs kept the hot anions from pairing. So fast a quench leaves more disorder than a real glass has, and the composition may really crystallise or unmix.", "cell": "Number 4 of 6. One cell's values scatter about the glass's.", "atoms_in_the_cell": {"N": 31, "O": 31, "Si": 29, "Y": 13}, "structure": {"method": "A learned potential's quench, last relaxed in r²SCAN+rVV10 by our DFT code.", "cubic_cell_side_angstrom": 11.052, "positions_angstrom": {"N": [[4.19, 6.63, 1.65], [9.04, 8.47, 5.52], [10.09, 6.69, 9.66], [2.4, 8.86, 2.26], [1.34, 4.8, 5.55], [6.76, 3.8, 7.82], [3.27, 6.27, 6.93], [2.2, 7.31, 4.58], [0.84, 5.59, 0.34], [2.62, 3.67, 1.04], [4.73, 8.12, 5.44], [4.86, 0.11, 4.79], [8.95, 5.64, 0.95], [10.27, 0.28, 4.97], [6.73, 6.11, 2.8], [3.26, 9.7, 8.42], [3.02, 2.96, 3.96], [9.54, 3.98, 10.18], [4.33, 3.87, 9.57], [6.83, 6.63, 7.93], [4.69, 1.8, 7.69], [9.79, 9.4, 10.69], [4.5, 5.63, 4.38], [0.14, 2.66, 4.36], [0.1, 8.95, 3.78], [1.22, 4.93, 3.09], [3.78, 1.26, 1.71], [6.8, 4.97, 10.35], [4.99, 3.84, 2.63], [6.72, 2.17, 9.92], [5.39, 2.94, 5.3]], "O": [[8.87, 7.37, 3.06], [5.02, 6.91, 9.78], [6.78, 9.41, 4.45], [0.92, 5.14, 8.22], [7.17, 1.38, 6.87], [1.23, 1.16, 6.52], [10.66, 0.83, 9.63], [1.95, 10.13, 4.84], [7.6, 7.73, 10.25], [2.77, 3.53, 7.31], [3.29, 8.37, 10.94], [4.85, 9.57, 1.68], [10.64, 6.46, 4.57], [8.73, 0.86, 0.4], [0.14, 9.55, 6.71], [9.92, 2.47, 6.66], [9.1, 8.71, 8.22], [10.8, 7.05, 7.09], [4.55, 10.77, 10.53], [6.31, 0.72, 1.24], [9.26, 5.01, 7.6], [8.97, 4.58, 3.36], [7.74, 3.07, 1.17], [0.13, 3.08, 1.43], [6.01, 9.79, 6.93], [8.0, 1.19, 3.79], [7.69, 5.32, 5.69], [0.21, 0.38, 1.66], [8.27, 0.13, 9.03], [1.86, 10.48, 10.63], [2.39, 1.78, 9.25]], "Si": [[3.25, 9.77, 10.07], [0.3, 10.1, 5.11], [5.14, 5.67, 2.66], [9.13, 8.12, 9.78], [10.53, 5.93, 8.22], [9.96, 8.42, 6.91], [1.48, 3.65, 4.23], [3.54, 2.75, 8.58], [6.01, 2.56, 6.83], [10.28, 5.45, 10.89], [4.77, 0.05, 1.1], [8.19, 4.35, 0.12], [1.12, 4.4, 1.48], [3.67, 6.81, 5.35], [8.36, 5.84, 2.51], [9.9, 7.87, 4.19], [7.31, 1.7, 0.36], [2.13, 5.02, 7.06], [1.89, 8.78, 3.81], [6.01, 3.7, 9.47], [7.53, 5.27, 7.3], [3.6, 2.89, 2.14], [9.38, 10.97, 10.2], [4.49, 3.94, 4.33], [6.6, 6.56, 9.63], [1.15, 6.03, 4.36], [10.95, 1.65, 5.7], [5.41, 9.69, 5.34], [3.78, 8.28, 1.5]], "Y": [[4.64, 7.92, 7.81], [3.39, 1.33, 5.72], [1.49, 1.63, 0.31], [9.87, 1.75, 2.64], [9.72, 4.41, 5.29], [6.02, 0.18, 8.6], [3.33, 5.63, 10.8], [6.87, 7.22, 4.77], [5.98, 1.54, 3.48], [8.88, 2.45, 8.61], [1.31, 10.98, 8.38], [8.08, 10.85, 5.48], [0.49, 9.45, 1.16]]}}, "density": {"method": "The volume that VASP's r²SCAN+rVV10 gave after the learned potential's quench.", "known_error": "It was 4% from the measured density (root mean square) in 45 oxide glasses and dense films.", "g_per_cm3": 3.57}, "thermal_conductivity": {"method": "Calculated by the harmonic theory of Allen and Feldman, in r²SCAN+rVV10 without spin, by our plane-wave PAW DFT code. That relaxed the cell's atoms again at its volume, to 0.003 eV/Å, and found its force constants by perturbation theory, at 500 eV and Γ. They were interpolated to 4×4×4 wavevectors, with the long-ranged forces of the Born charges. A mode's diffusivity sums its couplings to the others by the heat flux, and we gave that sum's delta function a Gaussian's standard deviation of 1.4 meV, which is four spacings of the lower half of the modes. The modes have Bose–Einstein statistics, and the structure is frozen at every temperature. Anharmonicity, the long free paths of sound waves, any electrons' heat and a film's interfaces are left out.", "known_error": "It usually reads low, and it failed its check on films. For about 55 bulk oxide glasses at room temperature, it gave a median 0.8 of the measured value, and 0.65 to 1.1 for eight in ten. About a quarter of those were measured as diffusivities, which we multiplied by our own heat capacities. For 19 oxide and nitride films the median was 0.8 too, but that range was 0.5 to 1.6, and it predicted the changes between one laboratory's films no better than assuming none. In–Zn and In–Ga–Zn oxides read 0.45 to 0.75, and no oxide of Hf or Zr could be checked. Other temperatures are nearly unchecked, and the cold values can be much lower still, as Si₃N₄'s was at 100 K.", "at_300_k_w_per_m_k": 0.839, "along_x_y_and_z_at_300_k_w_per_m_k": [0.829, 0.911, 0.776], "by_temperature_w_per_m_k": {"100 K": 0.384, "150 K": 0.554, "200 K": 0.679, "250 K": 0.77, "300 K": 0.839, "400 K": 0.931, "500 K": 0.987, "600 K": 1.02}}, "dielectric_response": {"method": "Perturbation theory in r²SCAN+rVV10 by our DFT code, on a shifted 2×2×2 mesh, with the ions' part from the harmonic modes at Γ. One soft mode can dominate that part in a cell.", "known_error": "These weren't themselves checked against measurements. In 356 oxide cells both constants were a median 2% above those of a method in VASP, whose static constant erred by about 25% against measured oxides. That one was 1.6 to 1.8 times too high for five of nine films with much La or Zr, and only 0.4 to 0.6 of the four highest measured constants, those of Nb₂O₅, SrTa₂O₆, LaLuO₃ and a bismuth borate.", "electronic_dielectric_constant": 3.58, "static_dielectric_constant": 10.1, "mean_born_charges_e": {"N": -2.39, "O": -2.07, "Si": 3.14, "Y": 3.64}}, "run_times": ["r²SCAN+rVV10 relaxation, perturbation theory with a field and Allen–Feldman sums in our DFT code (104 atoms): 470 s on 16 vCPUs (AMD EPYC)."]}